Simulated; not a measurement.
{"step": "MoH2Cp2* → MoH2(Cp)* + (Cp)*", "abbreviations": {"Cp": "cyclopentadienyl, C5H5"}, "face": "tetragonal MoSi₂(110)", "about": "Part of a network of reactions for the thermal atomic layer deposition of MoSi2 on itself. The slab was cut from the crystal at rev-vdW-DF2's lattice (a = 3.215, c = 7.867 Å), and is 6.8 Å thick, with its lowest 50% of atoms held and Mo and Si outermost. In rev-vdW-DF2 its surface energy is 8% above that of the lowest face that was tried, (112), at chemical potentials midway between those of the film's equilibria with its two neighbouring solids. In rev-vdW-DF2's tests of this slab with Cl, CO and an adatom, a finer k-mesh than the energies' moved an energy of adsorption by up to 0.005 eV (0.2%), a wider cell (where the site was the same) by 0.007 eV (0.3%), and more held layers by 0.04 eV (2.1%), where the percentages are of those energies' mean size. The film is taken to be this form of the crystal, though it may grow in another, or be amorphous.", "method": "Plane-wave PAW DFT in our DFT code. rev-vdW-DF2 made the structures and vibrations, from starts that learned potentials proposed, and r²SCAN+rVV10, optB88-vdW and RPBE are single points on those structures. optB88-vdW is close kin to rev-vdW-DF2, so their agreement shows little, and RPBE has no dispersion, so it binds large fragments too weakly. A star marks what is adsorbed. Each fragment is alone in its cell on a clean face, where a film that grows is crowded and rough. Energies are electronic, with no zero-point energy unless they say so. The slab is Mo36Si72, with its lowest 54 atoms held, in a cell of 1.61 nm² by 25 Å, with a dipole correction. Its k-mesh is 2×2 shifted for structures and 3×3 shifted for energies, which are extrapolated from a Gaussian smearing of 0.2 eV. Each energy had a search for lower electronic states. rev-vdW-DF2's also tested for a magnet, and the other methods have spin only where it found one. Wavenumbers are with the slab held still, so by the reduced mass the stretch of a bond to one of its atoms is too low, by up to about half where that atom is much the lighter. Reactants and products are each at their lowest found, and apart, from runs that aren't among those timed here. For a metal complex that any cycle doses, a whole silane, H2, O2, O3 and N2O, that is only among the forms in which it lands from the gas. Free molecules and solids were relaxed in rev-vdW-DF2 too, in cells and meshes of their own, and each method has one cutoff for them and the slab. Atoms count as bonded within 1.22 times the sum of their covalent radii plus 0.1 Å, and hollows of different stacking aren't told apart.", "search": "The learned potential PET-MAD began 32 scans, and refined the lowest, which it also tried at 24 other places. Another learned potential climbed from 32 copies of the lowest tops. DFT tried 5 of the lowest paths, and a lower one may exist. Moves between sites and conformers are taken to be faster than the step. One calculator jumped between all these structures, which is the likely cause of any warning on its trajectory's energy.", "known_errors": ["Against 15 barriers of small molecules on Ru, Rh, Ir and NiAl, derived from measurements (three are those of functionals that match molecular beams, one of them RPBE), the mean absolute error was 0.41 eV (46% of the mean size) in rev-vdW-DF2, 0.50 (55%) in r²SCAN+rVV10, 0.35 (39%) in optB88-vdW and 0.16 (18%) in RPBE. On average rev-vdW-DF2 put the 7 from the gas 0.56 eV (77%) too low, the 5 splittings on the surface 0.29 eV (31%) too low and the 3 recombinations 0.28 eV (22%) too high. In rev-vdW-DF2, 29 differences between them of over 0.2 eV (0.87 on average) were 58% off, and 86% had the right sign. So rev-vdW-DF2 missed our pass mark (0.2 eV and 25%, with differences under 50% off and 85% right in sign). RPBE met it. Trends between faces are barely tested. No measured case had a halogen, a precursor or a large ligand, or was on Mo or a silicide.", "In all 26 whole reactions that were checked against tabulated enthalpies (of metal halides, carbonyls and RuO₄), all four methods put the way from the gaseous precursor to the film too far uphill, by a mean 1.6 to 1.9 eV a molecule (47% to 57% of the mean size). Their spread doesn't show this error, and how it's shared among the steps is unknown.", "A random 162 steps were searched again on PET-MAD alone, about three times as hard and from another seed. In rev-vdW-DF2 its top was over 0.1 eV lower (about 14% of a typical barrier) in 24, and that much higher in 11. Only 10 of the lower ones were converged saddles that lead to the products, and those were at most 0.5 eV lower.", "As a test of the program alone, VASP made r²SCAN+rVV10 single points on the same structures for 1099 steps of smaller fragments without spin. Its barriers differed from our DFT code's by a mean 0.004 eV (0.6% of their mean size), and by at most 0.03."], "outcome": "The top is a saddle that was converged on DFT's forces, with a negative curvature along its mode. DFT relaxations from its two sides gave the structures before and after it. Those could stop at 0.05 eV/Å, so either may be a shelf and no true minimum.", "top_above_the_reactants_eV": {"rev-vdW-DF2": 0.35, "r²SCAN+rVV10": 0.33, "optB88-vdW": 0.31, "RPBE": 0.21, "range": "0.14 eV, 47% of their mean size (0.04 eV without RPBE)"}, "top_above_the_free_molecule_eV": {"rev-vdW-DF2": -2.48, "r²SCAN+rVV10": -2.51, "optB88-vdW": -2.52, "RPBE": -0.58, "range": "1.94 eV, 96% of their mean size (0.04 eV without RPBE)", "signs": "agree"}, "reaction_energy_eV": {"rev-vdW-DF2": -0.28, "r²SCAN+rVV10": -0.41, "optB88-vdW": -0.13, "RPBE": -0.17, "range": "0.28 eV, 113% of their mean size (0.28 eV without RPBE)", "signs": "agree"}, "rates": {"about": "By transition-state theory, at kT/h over the highest in free energy of the top and the two sides, with no tunnelling, diffusion or count of equivalent paths. Where two fragments meet, a constant is per site, and is to be multiplied by both coverages. The adsorbate's atoms vibrate harmonically on a rigid slab, with imaginary modes and those under 50 cm⁻¹ raised to that, which understates the entropy of what is loosely bound.", "°C": [200, 300, 400], "forward": {"rev-vdW-DF2_zero_point_change_to_the_top_eV": -0.02, "rev-vdW-DF2_prefactor_over_the_top_at_300_°C_per_s": "6.8e+12", "log10_rate_constant_per_s": {"rev-vdW-DF2": [9.3, 10.0, 10.4], "r²SCAN+rVV10": [9.6, 10.2, 10.6], "optB88-vdW": [9.7, 10.3, 10.7], "RPBE": [10.8, 11.2, 11.4], "range": [1.5, 1.2, 1.0], "range_without_RPBE": [0.4, 0.3, 0.3]}}, "backward": {"rev-vdW-DF2_zero_point_change_to_the_top_eV": -0.03, "rev-vdW-DF2_prefactor_over_the_top_at_300_°C_per_s": "2.2e+14", "log10_rate_constant_per_s": {"rev-vdW-DF2": [7.8, 9.0, 9.9], "r²SCAN+rVV10": [6.6, 8.1, 9.1], "optB88-vdW": [9.8, 10.7, 11.3], "RPBE": [10.5, 11.2, 11.8], "range": [3.9, 3.1, 2.7], "range_without_RPBE": [3.2, 2.6, 2.2]}}, "from_the_gas": {"about": "Of an ideal gas that is trapped at every collision, and then either leaves or takes this step, on 15 sites a nm².", "collisions_per_site_and_s_at_10_Pa": [5300.0, 4900.0, 4500.0], "log10_chance_per_collision": {"rev-vdW-DF2": [0.0, 0.0, 0.0], "r²SCAN+rVV10": [0.0, 0.0, 0.0], "optB88-vdW": [0.0, 0.0, 0.0], "RPBE": [0.0, -0.1, -0.2], "range": [0.0, 0.1, 0.2], "range_without_RPBE": [0.0, 0.0, 0.0]}}}, "in_rev-vdW-DF2": {"apart": {"MoH2Cp2*": "Mo to 2 Mo and 2 Si; C to 1 Mo (×2); H to 1 Mo (×2)", "MoH2(Cp)*": "Mo to 2 Mo and 2 Si; C to 1 Mo; H to 1 Mo (×2)", "(Cp)*": "C to 1 Mo (×3); C to 1 Si (×2)"}, "along_the_path": {"before": {"eV_against_the_top_on_the_structures_mesh": -0.34, "parting_Mo1–C20_Å": 2.33, "bonded": "Mo to 2 Mo and 2 Si; C to 1 Mo (×2); H to 1 Mo (×2)"}, "top": {"eV_against_the_top_on_the_structures_mesh": 0.0, "parting_Mo1–C20_Å": 2.99, "bonded": "Mo to 2 Mo and 2 Si; C to 1 Mo; H to 1 Mo (×2)"}, "after": {"eV_against_the_top_on_the_structures_mesh": -0.1, "parting_Mo1–C20_Å": 3.68, "bonded": "Mo to 2 Mo and 2 Si; C to 1 Si; H to 1 Mo (×2)"}}, "at_the_top": {"bonds_to_the_slab_Å": {"Mo1–Si(s)": [2.47, 2.57], "Mo1–Mo(s)": [3.13, 3.16], "C18–Mo(s)": [2.48], "H22–Mo(s)": [1.91], "H23–Mo(s)": [1.97]}, "own_bonds_Å": {"Mo1–C2": 2.28, "Mo1–C4": 2.3, "C2–C4": 1.43, "Mo1–C6": 2.32, "C4–C6": 1.43, "Mo1–C8": 2.32, "C6–C8": 1.43, "Mo1–C10": 2.29, "C2–C10": 1.44, "C8–C10": 1.43, "C12–C14": 1.42, "C14–C16": 1.4, "C16–C18": 1.45, "C12–C20": 1.4, "C18–C20": 1.44, "Mo1–H21": 2.15, "Mo1–H22": 1.84, "Mo1–H23": 1.84}, "bader_charge_e": -0.59, "bader_charges_e": {"Mo1": 0.9, "C2": -0.14, "C4": -0.12, "C6": -0.12, "C8": -0.11, "C10": -0.13, "C12": -0.06, "C14": -0.06, "C16": -0.11, "C18": -0.19, "C20": -0.1}, "work_function_eV": {"clean": 4.45, "with_it": 4.04}, "d_band_centre_of_the_bonded_atoms_when_clean_eV": -0.11, "largest_move_of_a_slab_atom_Å": 0.13, "wavenumbers_cm-1": "31i 46 66 73 79 114 128 141 147 168 183 237 344 357 373 550 563 569 573 584 610 668 725 727 776 777 795 801 808 811 822 839 853 864 880 965 975 987 996 1003 1020 1033 1045 1047 1097 1099 1140 1222 1233 1278 1294 1339 1350 1355 1383 1393 1396 1403 1429 2795 3051 3079 3094 3109 3130 3134 3143 3148 3155", "structure_Å": "Mo1 0.00 0.00 2.12; C2 -0.70 -0.50 4.24; H3 -0.40 -1.41 4.74; C4 -1.87 -0.33 3.43; H5 -2.60 -1.10 3.19; C6 -1.90 1.02 2.98; H7 -2.71 1.48 2.41; C8 -0.77 1.70 3.50; H9 -0.51 2.74 3.32; C10 -0.02 0.77 4.28; H11 0.91 0.98 4.80; C12 3.57 0.36 3.08; H13 3.16 1.34 3.33; C14 4.94 0.01 3.05; H15 5.77 0.68 3.28; C16 5.06 -1.32 2.64; H17 5.97 -1.92 2.63; C18 3.73 -1.85 2.38; H19 3.47 -2.90 2.53; C20 2.83 -0.77 2.72; H21 1.75 -0.98 2.89; H22 1.15 1.40 1.78; H23 -0.41 -1.76 1.80; Si(s) 1.17 -0.70 -0.05; Si(s) -1.20 0.65 0.07; Mo(s) -1.12 -2.04 -0.02; Mo(s) 1.14 1.93 -0.05; Mo(s) 3.42 -2.03 -0.07"}}, "notes": ["Whatever has over nine atoms other than H is in a wider cell than the rest. Each energy is taken against its own cell's clean slab."], "run_times": ["a search for a fragment's poses with the learned potential PET-MAD (131 atoms): 2,233 s on 16 vCPUs (AMD EPYC).", "a search for a step's saddles with the learned potential PET-MAD (131 atoms): 2,920 s on 16 vCPUs (AMD EPYC).", "rev-vdW-DF2 search for a saddle and its ends in our DFT code, with the learned potential PET-MAD choosing the steps, 3 runs (131 atoms): 794 to 11,334 s each on 16 vCPUs (AMD EPYC, Intel Xeon).", "rev-vdW-DF2 relaxation of a slab in our DFT code (108 atoms): 53 s on 16 vCPUs (Intel Xeon).", "rev-vdW-DF2 single point on a slab in our DFT code, with a search for lower electronic states, 3 runs (108 to 131 atoms): 39 to 999 s each on 16 vCPUs (AMD EPYC, Intel Xeon).", "r²SCAN+rVV10 single point on a slab in our DFT code, with a search for lower electronic states, 2 runs (108 to 131 atoms): 497 to 594 s each on 16 vCPUs (Intel Xeon).", "optB88-vdW single point on a slab in our DFT code, with a search for lower electronic states, 2 runs (108 to 131 atoms): 76 to 238 s each on 16 vCPUs (AMD EPYC, Intel Xeon).", "RPBE single point on a slab in our DFT code, with a search for lower electronic states, 2 runs (108 to 131 atoms): 95 to 213 s each on 16 vCPUs (Intel Xeon).", "searches for saddles and their ends with a learned potential, and not DFT (131 atoms): 30 s on one shared H100.", "rev-vdW-DF2 relaxation of a held top in our DFT code, with the learned potential PET-MAD choosing the steps (131 atoms): 122 s on 16 vCPUs (Intel Xeon).", "rev-vdW-DF2 force constants of an adsorbate by finite differences in our DFT code, 4 runs (131 atoms): 721 to 938 s each on 16 vCPUs (AMD EPYC)."]}